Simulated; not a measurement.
{"formula": "NiCo2O4", "space_group": "Imma", "property": "refractive index and optical absorption", "method": {"name": "r²SCAN+U by independent particles, moved to HSE06's gap, without excitons, local fields, phonons or spin–orbit coupling", "program": "dft", "known_error": "In our test on pyrite, in which so large a shift was set by d levels, this method put the edge of absorption over 1 eV too high."}, "notes": ["In a magnet one shift for all transitions is crude, and those within an ion's own shell, which colour many such crystals, are missing.", "The onsets share the error of HSE06's gap. In our tests on 44 magnetic insulators of 3d metals, HSE06 missed the measured gap, mostly an edge of absorption, by 0.7 eV on average, and was usually too wide.", "The remaining notes are on the crystal's structure and ground state.", "In our tests on oxides of divalent Mn or Ni, the gap in r²SCAN with a U was mostly too narrow, by up to 1.8 eV.", "r²SCAN+U can choose the wrong magnetic order, or give one to a crystal that really has none.", "With a U, an order of the d orbitals can distort a crystal far more than it really does."], "caution": "Some of these results are doubtful; see the notes after them.", "structure": {"cell": {"a": 5.683, "b": 5.911, "c": 7.804}, "sites": [["Ni", "4e", 0, 0.25, 0.6383], ["Co", "4a", 0, 0, 0], ["Co", "4c", 0.25, 0.25, 0.25], ["O", "8h", 0, 0.0377, 0.2427], ["O", "8i", 0.2207, 0.25, 0.0058]], "relaxed_in": "r²SCAN+U (U = 2.4 eV on Ni and 2.3 eV on Co)", "starting_structure": "a calculated one from the Materials Project"}, "values": {"refractive_index_at_long_wavelengths": 2.39, "electronic_permittivity": 5.73, "refractive_index_at_589_nm": 2.53, "refractive_index_at_589_nm_by_polarisation": {"along a": 2.5, "along b": 2.58, "along c": 2.5}, "birefringence_at_long_wavelengths": 0.057, "birefringence_at_589_nm": 0.078, "abbe_number": 14, "onset_of_direct_absorption_at_1_per_μm_eV": 3.43, "onset_above_band_gap_eV": 0.11, "onset_of_direct_absorption_at_10_per_μm_eV": 3.59, "direct_absorption_at_589_nm_per_μm": 0, "efficiency_of_an_ideal_solar_cell_0.5_μm_thick_by_direct_absorption_percent": 1.6}, "ground_state": {"method": "r²SCAN+U", "program": "dft", "energy_above_hull_meV_per_atom": 20, "magnetic_order": "antiferromagnetic"}, "notes_on_the_results": {"notes": ["The shift to HSE06's gap, of 1.06 eV, is probably set by d or f levels. It would then be false for the other transitions, and this spectrum far from the real one.", "Every transition is moved up by 1.06 eV, which makes the least direct gap 3.37 eV, as in HSE06. The band gap in HSE06 is 3.32 eV, and without phonons nothing is absorbed between the two.", "The transition across r²SCAN+U's least direct gap is forbidden or nearly so: its Kane energy 2|p|²/m is under 0.01 eV. The first transition at that point whose mean Kane energy is 1 eV or more lies 2.97 eV higher.", "Some polarisation reaches 1 per μm at 3.41 eV, and at 3.54 eV all of them do, a spread of 0.13 eV. By axis, it is first reached at 3.45 eV along a, 3.41 eV along b and 3.54 eV along c.", "Up to 10 eV, the mean ε₂, smoothed by 0.1 eV, has peaks of 8.6 at 4.8 eV and 7.1 at 6.7 eV.", "If this gap lies between the filled and the empty d levels of Co, HSE06 may overstate it, since in pyrite it sets such levels over 1 eV farther apart than GW does (Zhang and Jiang, 2021, Front. Chem. 9, 747972). The onsets would then be too high, and the index too low.", "The remaining notes are on the crystal's structure and ground state.", "The crystal's relaxation began in space group C2/c with 14 atoms in the primitive cell, and ended within 0.03 Å of the higher symmetry of space group Imma."]}, "run_times": {"this_property": ["HSE06 single point with band energies (28 atoms, 30 k-points, bands at 7 k-points, spin-polarised): 1.9 min on 16 vCPUs (AMD EPYC).", "r²SCAN+U single point with independent-particle optics (28 atoms, 192 k-points, 278 bands, k·p interpolation between the k-points, spin-polarised): 3.0 min on 16 vCPUs (AMD EPYC).", "r²SCAN+U single point with independent-particle optics (28 atoms, 192 k-points, 1 k-point for the optics, 97 empty bands, spin-polarised): 4.0 min on 16 vCPUs (AMD EPYC).", "Together these used 2.4 vCPU-hours."]}}